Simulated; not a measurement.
{"capacitor": "A film of polar (Pca2₁) HfO₂ (001), 8 cation planes thick, at the polar bulk's lattice, between N-ended TiN(111) electrodes", "model": "It's a periodic stack at 0 K, which starts as one domain with abrupt, coherent interfaces, though the search may move their outermost anions. One slab of the electrode joins the film's top to the next image's bottom, which shorts the capacitor. The cell's area is 78.5 Å², each plane has 6 of the film's cations, and the electrodes are strained onto it. Unless a change is named, the film starts stoichiometric, with each face ending in half of a plane of O, one for each outermost cation. Polarisation is counted from the cubic fluorite's, with every O kept between its two planes of cations.", "method": "Plane-wave PAW DFT in VASP 6.6.1 at 520 eV, with 2 irreducible k-points, Gaussian smearing of 0.15 eV and no spin. For each face the learned potential PET-MAD proposed structures, from a basin-hopping search of the registry and the outermost atoms' places, at one orientation of the electrode. Where it found several low ones, they were ranked by three DFT steps each, in a film of 6 cation planes whose middle was held as in the bulk. The whole stack's atoms and its third cell vector were then relaxed in r²SCAN+rVV10, with PET-MAD proposing the steps. Every other method is a single point on that structure. A barrier is the distance from the Fermi level to the film's band edge, extrapolated to its outermost cations along the straight line of the electrostatic potential at its middle's atoms, whose slope is the field. In a polar (001) fluorite that line is fitted with a tail from each face, which falls to 31% a plane, so its field is the one that the middle would have without the faces' distortions. r²SCAN+rVV10's edges are those of a crystal that repeats the film's middle, on a Γ-centred mesh and without spin–orbit coupling. Each other method's edges are those, moved by its difference from r²SCAN+rVV10 in the bulk. r²SCAN+rVV10, PBEsol, LDA and RPBE, whose gaps are too small, are each self-consistent in the whole stack, as is TASK, whose gap is wider. The values with HSE06's edges keep r²SCAN+rVV10's potential and Fermi level in the stack. The polarisation is the Berry phase of the crystal that repeats the middle, and the displacement field adds the electrons' response to the film's field, by PBEsol's optical permittivity. A layer's offset is null where it lacks a fifth or more of the bulk's anions. A contact is a pair within 1.2 times the sum of its covalent radii, and isn't a bond where anions lie between two metals.", "known_errors": "These ideal interfaces miss our marks against measured ones, which are rough, oxidised and full of defects. Our 52 barriers with HSE06's edges are a mean of 0.6 eV (28%) off, counting three that we couldn't calculate as wholly wrong, and their changes between electrodes 0.47 eV (94%), with 71% of signs right. In GaN the Fermi level always came out too near the valence band, by up to 1.2 eV. In our own tests, HSE06 in the whole stack differed from its edges alone by a mean of 0.15 eV, and by up to 0.7 (25%). An electrode twice as thick moved two stacks' barriers by up to 0.07 eV (3%), and Quantum ESPRESSO matched VASP's PBEsol barriers to a mean of 0.01 eV (under 1%). The barriers' changes on switching also miss our mark. Eight are a mean of 0.7 eV (130%) from measured ones, which is worse than guessing no change. SrRuO₃'s screening length on BaTiO₃ is 2.1 and 3.4 times two measured ones. An electrode twice as thick moved two stacks' changes by 0.05 eV (14 and 10%). Faces of nearly the same energy can have very different barriers, and the search can miss a lower one. Between HfO₂, Hf₀.₅Zr₀.₅O₂ and ZrO₂ on one electrode, beyond the usual shift between those films, 30% of the barriers differed by over 0.25 eV (14% of their mean), and the worst by 2.5 eV, which can reverse the change on switching. So such a difference may come from the face that was found, and not from the film or electrode.", "numerical_checks": "The relaxation took 8 DFT points, and left a largest force of 0.041 eV/Å. With the faces' tails fitted, r²SCAN+rVV10's voltage across the film, as the top's barrier less the bottom's, is 1.90 V, where a plain line gives 1.41. A single point with spin ended with no moment over 0.05 µB. A finer k-mesh moves PBEsol's barriers by up to 0.018 eV (0.4% of its gap), and the voltage across the film from 1.768 to 1.785 V (by 1%).", "the_film's_bulk": {"lattice": "stress-free", "atoms_in_its_cell": 12, "that_cell's_r²SCAN+rVV10_edges_A": [5.221, 5.012, 5.035], "angles_deg": [90.0, 90.0, 90.0], "gaps_eV": {"r²SCAN+rVV10": 4.95, "PBEsol": 4.36, "LDA": 4.28, "RPBE": 4.54, "TASK": 5.82, "HSE06": 6.12}, "the_polar_phase's_r²SCAN+rVV10_polarisation_across_the_film_uC_per_cm2": 54.8, "its_PBEsol_optical_permittivity": 5.0}, "the_electrodes": {"crystal": "rock-salt TiN", "face": "N-ended TiN(111)", "r²SCAN+rVV10_bulk_a_b_c_A": [4.222, 4.222, 4.222], "principal_strains_to_fit_the_film_percent": [1.0, 0.7], "atomic_planes": 11, "atoms_in_its_first_plane": {"N": 10}}, "on_switching": {"about": "The downward state is the upward one inverted. Each polarity has its own lowest interfaces, so these include any change in their bonding or registry, which a real electrode may not follow. The effective screening length is ε₀ times the barrier's change over the displacement field's, and is negative where that bonding outweighs the imperfect screening.", "either_electrode": {"electron_barrier_with_the_polarisation_pointing_away_less_towards_it_eV": {"r²SCAN+rVV10": -1.9, "PBEsol": -1.77, "LDA": -1.76, "RPBE": -1.82, "TASK": -2.04, "the_methods_agree_in_sign": "yes", "PBEsol_on_a_finer_k-mesh": -1.78}, "r²SCAN+rVV10_effective_screening_length_A": -0.112}}, "polarised_upwards": {"outcome": "It stays polar, with 127% of the bulk's polarisation across its middle.", "between_the_outermost_cation_planes_A": 17.32, "barriers_at_the_bottom_and_top_eV": {"HSE06's edges on r²SCAN+rVV10's line-up": {"for_electrons": [3.34, 5.23], "for_holes": [2.91, 1.01]}, "r²SCAN+rVV10": {"for_electrons": [2.91, 4.81], "for_holes": [2.16, 0.27]}, "PBEsol": {"for_electrons": [2.61, 4.38], "for_holes": [1.88, 0.11]}, "LDA": {"for_electrons": [2.53, 4.29], "for_holes": [1.88, 0.12]}, "RPBE": {"for_electrons": [2.7, 4.53], "for_holes": [1.97, 0.14]}, "TASK": {"for_electrons": [3.45, 5.49], "for_holes": [2.5, 0.46]}, "PBEsol_on_a_finer_k-mesh": {"for_electrons": [2.61, 4.4], "for_holes": [1.88, 0.1]}}, "upward_field_in_the_film_MV_per_cm": {"r²SCAN+rVV10": 10.9, "PBEsol": 10.2, "LDA": 10.2, "RPBE": 10.5, "TASK": 11.8}, "r²SCAN+rVV10_in_the_middle": {"upward_polarisation_of_its_structure_at_no_field_uC_per_cm2": 69.9, "upward_displacement_field_uC_per_cm2": 74.7, "strain_across_the_film_percent": -0.8}, "r²SCAN+rVV10_cation_planes_from_the_bottom": {"height_A": [0.0, 2.57, 5.08, 7.59, 10.09, 12.58, 15.02, 17.32], "cations'_offset_above_their_layer's_anions_A": [null, 0.39, 0.36, 0.36, 0.37, 0.38, 0.39, null], "that_offset_in_the_bulk_A": [0.29, 0.29, 0.29, 0.29, 0.29, 0.29, 0.29, 0.29], "states_at_the_Fermi_level_per_eV_and_cation": [0.00045, 2.3e-05, 1.8e-06, 6.6e-07, 4.6e-06, 3.9e-05, 0.00037, 0.0052], "nearest_phase_of_each_pair_of_neighbouring_layers": ["polar upwards", "polar upwards", "polar upwards", "polar upwards", "polar upwards", "polar upwards, but distorted", "polar upwards, but distorted"], "cations'_mean_Bader_charge_e": [2.61, 2.65, 2.65, 2.65, 2.65, 2.66, 2.65, 2.58]}, "r²SCAN+rVV10_interfaces": {"bottom": {"outermost_cations_to_the_electrode's_first_plane_A": 3.52, "that_plane's_buckling_A": 1.76, "outermost_non-metals'_heights_beyond_those_cations_A": {"O": [1.14, 1.16, 1.28, 1.34, 1.34, 1.34]}, "contacts_from_the_film_to_the_electrode": [{"pair": "O–Ti", "per_nm2": 8.9, "shortest_and_mean_A": [1.82, 1.99]}, {"pair": "Hf–N", "per_nm2": 1.3, "shortest_and_mean_A": [2.16, 2.16]}, {"pair": "Hf–Ti", "per_nm2": 14.0, "shortest_and_mean_A": [3.07, 3.54]}], "the_film_is_reconstructed_here": "Its atoms under the outermost cations lie up to 1.1 Å from the bulk's sites.", "Bader_charge_of_the_electrode's_nearer_half_e_per_nm2": 2.69, "outermost_non-metals'_mean_Bader_charges_e": {"O": -1.27}, "search": "PET-MAD relaxed 192 structures, and DFT tried 4. In J/m² over the chosen one they had 0.00, 0.00, 0.08, 0.06 in r²SCAN+rVV10, roughly, and 0.00, 0.05, 0.05, 0.09 on PET-MAD."}, "top": {"outermost_cations_to_the_electrode's_first_plane_A": 2.12, "that_plane's_buckling_A": 0.16, "outermost_non-metals'_heights_beyond_those_cations_A": {"O": [-0.14, -0.12, -0.11, -0.1, -0.04, 0.51]}, "contacts_from_the_film_to_the_electrode": [{"pair": "O–Ti", "per_nm2": 1.3, "shortest_and_mean_A": [2.03, 2.03]}, {"pair": "Hf–N", "per_nm2": 14.0, "shortest_and_mean_A": [2.25, 2.57]}, {"pair": "Hf–Ti", "per_nm2": 22.9, "shortest_and_mean_A": [3.11, 3.51]}], "the_film_is_reconstructed_here": "Its atoms under the outermost cations lie up to 0.7 Å from the bulk's sites.", "Bader_charge_of_the_electrode's_nearer_half_e_per_nm2": -3.46, "outermost_non-metals'_mean_Bader_charges_e": {"O": -1.25}, "search": "PET-MAD relaxed 192 structures, and DFT tried 4. In J/m² over the chosen one they had 0.00, 0.02, 0.01, 0.10 in r²SCAN+rVV10, roughly, and 0.00, 0.00, 0.01, 0.07 on PET-MAD."}}, "r²SCAN+rVV10_structure": {"formula": "O96Hf48N60Ti50", "cell_A": [[5.221, 0.0, 0.0], [0.0, 15.035, 0.0], [-1.386, -0.591, 34.9]], "only_these_atoms_are_printed": "those from 0.7 Å inside the outermost cations' planes to 3.7 Å outside", "atoms_x_y_z_A": "N 3.01 7.81 -3.70; N 0.36 9.33 -3.69; N 2.99 4.79 -3.68; N 3.00 14.02 -3.67; N 0.41 12.34 -3.67; N 0.41 6.22 -3.63; N 0.37 0.33 -3.56; Ti 4.74 13.76 -2.89; Ti 1.81 3.59 -2.77; Ti 4.77 7.78 -2.61; Ti 1.97 0.23 -2.60; N 2.56 1.97 -2.03; O 4.08 6.40 -1.34; O 3.73 8.94 -1.34; O 1.07 14.22 -1.34; O 0.98 8.24 -1.28; O 3.78 13.68 -1.16; O 1.25 4.18 -1.14; O 0.92 11.46 -0.33; Hf 2.63 7.60 -0.15; Hf 5.19 9.70 -0.14; Hf 4.99 5.16 0.01; Hf 2.52 12.55 0.03; Hf 2.32 2.51 0.05; Hf 5.01 14.76 0.20; O 0.66 1.50 0.62; O 3.53 10.96 0.65; O 3.26 0.78 0.69; O 2.08 1.89 17.18; O 4.71 10.71 17.20; O 2.11 11.92 17.21; O 4.70 0.68 17.22; Hf 0.17 2.49 17.26; Hf 2.81 10.10 17.27; O 2.05 6.92 17.28; Hf 2.70 5.06 17.31; Hf 0.20 12.52 17.31; Hf 2.80 0.07 17.36; Hf 0.19 7.59 17.40; O 4.53 5.81 17.83; N 3.32 4.13 19.36; N 0.77 8.73 19.38; N 3.43 13.29 19.39; N 0.85 14.72 19.43; N 0.69 2.71 19.43; N 1.03 5.72 19.47; N 3.30 10.24 19.47; N 0.71 11.79 19.48; N 3.36 1.16 19.49; N 3.43 7.33 19.52; Ti 4.37 5.70 19.86; Ti 1.63 1.21 20.32; Ti 1.68 13.26 20.33; Ti 4.30 14.75 20.34; Ti 4.21 11.76 20.34; Ti 1.58 10.24 20.35; Ti 4.20 2.72 20.37; Ti 4.26 8.75 20.38; Ti 1.64 4.21 20.40; Ti 1.73 7.24 20.40"}}, "notes_on_the_results": {"doubts": ["In this stack, the bottom electrode's planes 1 and 2, counted from the film, rearranged, with atoms up to 0.9 Å (rms) from its crystal's sites."]}, "run_times": ["r²SCAN+rVV10 relaxation of the film's bulk crystal in VASP (12 atoms): 678 s on 32 vCPUs (AMD EPYC).", "r²SCAN+rVV10, PBEsol, LDA, RPBE, TASK band edges of the film's bulk crystal in VASP (12 atoms): 100 s on 32 vCPUs (AMD EPYC).", "HSE06 band edges of the film's bulk crystal in VASP (12 atoms): 1,671 s on 32 vCPUs (AMD EPYC).", "r²SCAN+rVV10 Berry phases and PBEsol optical permittivity of the film's bulk crystal in VASP (12 atoms): 1,045 s on 32 vCPUs (AMD EPYC).", "r²SCAN+rVV10 relaxation of an electrode's bulk crystal in VASP (8 atoms): 752 s on 16 vCPUs (AMD EPYC).", "search for an interface's structure with the learned potential PET-MAD, 2 runs (182 atoms): 1,098 to 1,379 s each on 32 vCPUs (AMD EPYC, Intel Xeon).", "first relaxation of a capacitor with the learned potential PET-MAD, 8 runs (218 to 254 atoms): 21 to 40 s each on 8 vCPUs (AMD EPYC, Intel Xeon).", "r²SCAN+rVV10 relaxation of a capacitor in VASP, with steps from PET-MAD, 9 runs (218 to 254 atoms): 4,332 to 15,893 s each on 32 vCPUs (AMD EPYC, Intel Xeon).", "r²SCAN+rVV10 single point of a capacitor in VASP, with Bader charges by critic2 (254 atoms): 4,231 s on 32 vCPUs (AMD EPYC).", "PBEsol, LDA, RPBE single points of a capacitor in VASP (254 atoms): 4,520 s on 32 vCPUs (AMD EPYC).", "PBEsol single point of a capacitor in VASP (254 atoms): 8,472 s on 32 vCPUs (AMD EPYC).", "r²SCAN+rVV10 single point of a capacitor with spin in VASP (254 atoms): 6,610 s on 32 vCPUs (Intel Xeon).", "TASK single point of a capacitor in VASP (254 atoms): 4,502 s on 32 vCPUs (AMD EPYC).", "r²SCAN+rVV10 band edges and Berry phase of a crystal that repeats the film's middle in VASP (12 atoms): 102 s on 32 vCPUs (Intel Xeon)."]}